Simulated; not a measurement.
{"formula": "TaV2AuN", "space_group": "P4/mmm", "property": "magnetocrystalline anisotropy and orbital moments", "method": {"name": "r²SCAN with spin–orbit coupling, in the projected form, by second variation, summed by tetrahedra, without the spins' canting", "program": "dft", "known_error": "On 20 ferromagnetic metals in our tests, given their measured structures and orders, it had the measured easy direction for 16 and the anisotropy constant within a factor of two for 10, but another order can reverse its sign. r²SCAN has no unique form for spins that can tilt. On 60 random magnets with small cells, in the DFT code but with smearing, older PAW data and coarser k-meshes, the spin–orbit part in its multicollinear form, which we trust less, differed from the projected form's by a median of 21%, and had the other sign for 6."}, "notes": ["In the calculated order, spins are opposed in half of the V–V pairs at 2.85 Å and in all at 4.04 Å. The real crystal's pattern can be another.", "With so heavy an element, second variation can be a third off a self-consistent result.", "The anisotropy is for 0 K, and includes the dipolar energy. We haven't tested the orbital moments against measurements.", "The remaining notes are on the crystal's structure and ground state.", "r²SCAN can give a metal moments that are too large, or that the real one lacks, and can choose the wrong order."], "caution": "The crystal's structure or ground state is in some doubt; see the notes after the results.", "values": {"anisotropy_constant_MJ_per_m3": 2.17, "anisotropy_energy_meV_per_magnetic_atom": 0.46, "easy_axis": "[1 −1 0]", "hard_axis": "[110]", "direction_is_clear_of_the_k_point_error": true, "orbital_moments_μB": {"spins along [1 −1 0]": {"V": -0.039}, "spins along c": {"V": -0.043}}}, "structure": {"cell": {"a": 4.038, "c": 4.197}, "sites": [["Ta", "1a", 0, 0, 0], ["V", "2e", 0, 0.5, 0.5], ["Au", "1c", 0.5, 0.5, 0], ["N", "1b", 0, 0, 0.5]], "relaxed_in": "r²SCAN", "starting_structure": "a calculated one from the Alexandria database"}, "ground_state": {"method": "r²SCAN", "program": "dft", "energy_above_hull_meV_per_atom": 20, "magnetic_order": "antiferromagnetic"}, "notes_on_the_results": {"notes": ["Spin–orbit coupling is added to the collinear state by second variation. In r²SCAN the spin moments within atomic spheres are V ±1.41 μB.", "The easiest direction is [1 −1 0]. Spins along c cost 0.46 meV per magnetic atom more, and along [110], the hardest, 0.92. The barrier between the first two is K = 2.17 MJ/m³, to within about 0.18 from the k-points and how they are summed. The order has less symmetry than the crystal, and these directions are for one of its domains.", "In meV per magnetic atom, the energy along c less that along [1 −1 0] is made of +0.43 from spin–orbit coupling in second variation with smearing, +0.02 from removing the smearing and +0.01 from the dipolar fields between the atoms (without a sample's shape). Half the change in each element's spin–orbit energy is Ta −0.24, V +0.01, Au +0.73, N +0.00. That splits what two elements cause together equally between them, and would add up to the first part if second order were exact.", "Orbital moments are means over a site's atoms, projected on orthogonalised (Löwdin) atomic orbitals, in second variation, and positive where parallel to the atom's spin.", "The dipolar part is summed over the spin density of the run without spin–orbit coupling. It leaves out each atom's field on itself, taking an atom to be all the points that lie nearest to it.", "In its projected form, r²SCAN sees the spin density only along the direction that is being tested, so a tilt of the spins away from that direction has no exchange field. Symmetry lets the spins cant when they lie along some of these directions. The projected form leaves out the energy of that canting, which can exceed the whole anisotropy, and reverse its sign.", "The finest k-mesh has 3,528 points. The directions' energies are summed on it by tetrahedra, which have no smearing but converge more slowly with the k-mesh. The density, the spin and orbital moments and the elements' shares have a Gaussian smearing of 0.1 eV. The PAW data and the cutoff, of 561 eV, are the defaults of the DFT code.", "The remaining notes are on the crystal's structure and ground state.", "In its magnetic order, a distortion strains the crystal by up to 0.7%, which is averaged out in the structure that is given."]}, "run_times": {"this_property": ["r²SCAN single point (10 atoms, 441 k-points, spin-polarised): 92 s on 4 vCPUs (Intel Xeon).", "NumPy and SciPy, dipolar sum over the spin density: 10 s on 4 vCPUs (Intel Xeon).", "r²SCAN single point with force-theorem magnetic anisotropy, continued from the converged state (10 atoms, 441 k-points, 3,528-point k-mesh for the non-self-consistent bands, spin-polarised): 19 min on 4 vCPUs (Intel Xeon).", "Together these used 83 vCPU-minutes."]}}